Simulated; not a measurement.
{"formula": "Nb2PtSe6", "space_group": "C2/m", "property": "relaxed structure and formation energy", "method": {"name": "r²SCAN+rVV10", "program": "dft", "known_error": "On layered crystals in our tests, it missed measured formation enthalpies by 0.08 eV per atom and volumes by 1.9% on average. Its competing phases and elements may have used any of our builds. Put on one zero, their energies agreed within 0.13 meV per atom in nine of ten, but about one magnetic run in fifty ended in another state."}, "notes": ["The values with spin–orbit coupling rest on a further run, with no atom moved. All the others leave it out.", "The hull is built from a list of measured and predicted phases of these elements, in the same method. Most of those were relaxed by a learned potential and then loosely by DFT, which in a few left the potential's cell as it was.", "In our tests the cohesive energies of 22 transition metals missed by 0.4 eV per atom on average, and a compound carries its elements' errors in proportion.", "The states at the Fermi level are averaged over about 0.1 eV.", "A label such as Se1 counts that element's sites, in the structure's order.", "The formation energy is relative to fcc Pt, bcc Nb and trigonal Se.", "Our list of phases has no other structure of this formula, so none was compared."], "structure": {"cell": {"a": 12.622, "b": 3.389, "c": 10.463, "beta": 116.79}, "sites": [["Pt", "2a", 0, 0, 0], ["Nb", "4i", 0.3217, 0, 0.7119], ["Se", "4i", 0.0054, 0, 0.2376], ["Se", "4i", 0.2173, 0, 0.1248], ["Se", "4i", 0.3392, 0, 0.4595]], "relaxed_in": "r²SCAN+rVV10", "before_relaxation": {"source": "a calculated one, made by putting other elements into a structure from the Materials Project or the Crystallography Open Database and relaxing it with the learned potential PET-OMat", "space_group": "C2/m", "cell": {"a": 15.817, "b": 3.41, "c": 11.442, "beta": 125.08}, "sites": [["Pt", "2a", 0, 0, 0], ["Nb", "4i", 0.3298, 0, 0.7131], ["Se", "4i", 0.0242, 0, 0.2328], ["Se", "4i", 0.1901, 0, 0.1283], ["Se", "4i", 0.3189, 0, 0.4634]]}}, "values": {"formation_energy_eV_per_atom": -0.814, "energy_above_hull_meV_per_atom": 6, "cohesive_energy_eV_per_atom": 4.8, "band_gap_eV": 0.0, "states_at_fermi_level_per_eV_per_atom": 0.17, "unenhanced_sommerfeld_coefficient_mJ_per_K2_per_mol_of_atoms": 0.4, "density_g_per_cm3": 7.11, "volume_Å3_per_atom": 22.19, "magnetic_order": "none", "formation_energy_with_spin_orbit_eV_per_atom": -0.808, "band_gap_with_spin_orbit_eV": 0.0, "states_at_fermi_level_with_spin_orbit_per_eV_per_atom": 0.17, "dimensions_of_bonding": 2, "is_polar": false, "nearest_neighbours_Å": {"Pt–Se": 2.45, "Nb–Se": 2.61}, "neighbours": {"Pt": "4 Se (2 at 2.45 and 2 at 2.46 Å) [PtSe₄ square, angles 87 to 93°]", "Nb": "7 Se at 2.61 to 2.75 Å", "Se1": "1 Pt at 2.46 Å and 2 Nb at 2.62 Å", "Se2": "1 Pt at 2.45 Å, 2 Nb at 2.61 Å and 1 Se at 3.13 Å", "Se3": "3 Nb (2 at 2.63 and 1 at 2.75 Å) and 1 Se at 3.13 Å"}, "shortest_distances_of_other_pairs_Å": {"Pt–Nb": 3.3, "Pt–Pt": 3.39, "Nb–Nb": 3.39}, "lowest_mixture_of_other_formulas": [{"formula": "NbSe2", "space_group": "P6_3/mmc", "share_of_atoms": 0.667, "formation_energy_eV_per_atom": -1.009, "structure_is_from": "the Materials Project"}, {"formula": "PtSe2", "space_group": "P-3m1", "share_of_atoms": 0.333, "formation_energy_eV_per_atom": -0.443, "structure_is_from": "the Materials Project"}], "energy_above_that_mixture_meV_per_atom": 6}, "notes_on_the_results": {"notes": ["DFT reaches this structure both by itself and after a learned potential has taken the relaxation's first steps. No distortion of lower symmetry was looked for, except any that an order of spins or orbitals brings, so the crystal may be unstable against one.", "Through its 4 Se, Pt shares edges with 4 Nb. Through its 7 Se, Nb shares faces with 2 Nb, and edges with 2 Pt and 2 Nb.", "The strongest bonds, judged by their lengths, form layers, and the shortest contact between those is Se–Se at 3.51 Å.", "No lower state came from starting with parallel spins.", "It has no gap, as the valence and conduction bands overlap, by at least 0.58 eV.", "With spin–orbit coupling it has no gap, as the valence and conduction bands overlap by at least 0.59 eV. Without it there is none, as they overlap by at least 0.58 eV. The two overlaps come from different k-points, so a change in them needn't all be the coupling's."]}, "run_times": {"relaxation_and_ground_state": ["r²SCAN+rVV10 single point, 2 runs (9 atoms, spin-polarised): 14 s (54 k-points) and 14 s (48 k-points) on 4 vCPUs (AMD EPYC).", "r²SCAN+rVV10 single point, 3 runs (9 atoms, 225 k-points, light settings): from 6 s to 10 s (spin-polarised) on 16 vCPUs (AMD EPYC), summing to 24 s.", "r²SCAN+rVV10 relaxation, 6 runs (9 atoms): from 8 s (108 k-points, 2 steps) to 19 s (432 k-points, 4 steps) on 16 vCPUs (AMD EPYC), summing to 85 s.", "r²SCAN+rVV10 single point with band energies, 3 runs (9 atoms, 225 k-points): from 8 s (bands at 21 k-points) to 14 s (bands at 314 k-points) on 16 vCPUs (AMD EPYC), summing to 31 s.", "r²SCAN+rVV10 single point with density of states (9 atoms, 108 k-points, 864-point k-mesh for the density of states): 13 s on 16 vCPUs (AMD EPYC).", "r²SCAN+rVV10+SOC single point with density of states (9 atoms, 108 k-points, 864-point k-mesh for the density of states): 39 s on 16 vCPUs (AMD EPYC).", "r²SCAN+rVV10+SOC single point with band energies (9 atoms, 108 k-points, bands at 11 k-points): 15 s on 16 vCPUs (AMD EPYC).", "Together these used 57 vCPU-minutes."]}}